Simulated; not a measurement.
{"series": "Ions by the loss of Br from GeHₙBr, in the gas", "what_changes": "the number of H ligands, n", "about": "These values are gathered from the members' own records, and the series may have further members that aren't given here. A pair of members is compared in the methods that have both. The methods disagree on it if two put it in opposite orders, each by more than any stated margin, and it's otherwise too close to tell if one is within that margin. Signs are counted likewise. A percentage is null where the mean size is within the margin. Agreement between methods doesn't show that they're right.", "quantities": [{"quantity": "the threshold at 0 K of dissociative attachment, with the electron on what is lost, in eV", "methods_and_checks": ["A threshold is the least energy that an electron has to bring for the parts at rest, with no barrier or resonance calculated, and a negative one means that the step gives out energy. Single points in PySCF, in a triple-zeta basis with diffuse functions (quadruple zeta for CCSD(T)), on ωB97X-D3(BJ) structures, with a shared spin–orbit shift and, unless the value is vertical, zero-point energy. A member may never have been made. Each ion has the lowest form that any start reached. Other isomers weren't searched for, and may lie lower. Thresholds of attachment aren't checked against measurements."], "members": [{"member": "e⁻ + GeBr → Ge + Br⁻", "note": "One determinant may give only part of the spin–orbit lowering of the free Ge, so thresholds that produce it may be too high.", "ωB97M-V": 0.2, "PBE0-D3(BJ)": 0.31, "r²SCAN-D4": 0.33, "B2GP-PLYP-D3(BJ)": 0.28, "CCSD(T)": 0.15}, {"member": "e⁻ + GeHBr → GeH + Br⁻", "ωB97M-V": 0.14, "PBE0-D3(BJ)": 0.24, "r²SCAN-D4": 0.21, "B2GP-PLYP-D3(BJ)": 0.22, "CCSD(T)": 0.13}, {"member": "e⁻ + GeH2Br → GeH2 + Br⁻", "ωB97M-V": -0.9, "PBE0-D3(BJ)": -0.66, "r²SCAN-D4": -0.59, "B2GP-PLYP-D3(BJ)": -0.75, "CCSD(T)": -0.87}, {"member": "e⁻ + GeH3Br → GeH3 + Br⁻", "ωB97M-V": 0.19, "PBE0-D3(BJ)": 0.24, "r²SCAN-D4": 0.15, "B2GP-PLYP-D3(BJ)": 0.27, "CCSD(T)": 0.21}], "agreement": {"margin": 0.05, "all methods": {"on_each_member's_sign": {"agree": 4, "disagree": 0}, "on_each_pair's_order": {"agree": 3, "disagree": 2, "too_close_to_tell": 1}}, "PBE0-D3(BJ) against ωB97M-V": {"on_each_member's_sign": {"agree": 4, "disagree": 0}, "on_each_pair's_order": {"agree": 4, "disagree": 0, "too_close_to_tell": 2}, "mean_difference": 0.125, "mean_absolute_difference_as_percent_of_the_mean_size": 35.0, "mean_absolute_difference_in_changes_between_members_as_percent_of_their_mean_size": 17.3}, "r²SCAN-D4 against ωB97M-V": {"on_each_member's_sign": {"agree": 4, "disagree": 0}, "on_each_pair's_order": {"agree": 4, "disagree": 0, "too_close_to_tell": 2}, "mean_difference": 0.118, "mean_absolute_difference_as_percent_of_the_mean_size": 38.5, "mean_absolute_difference_in_changes_between_members_as_percent_of_their_mean_size": 33.1}, "B2GP-PLYP-D3(BJ) against ωB97M-V": {"on_each_member's_sign": {"agree": 4, "disagree": 0}, "on_each_pair's_order": {"agree": 4, "disagree": 0, "too_close_to_tell": 2}, "mean_difference": 0.0975, "mean_absolute_difference_as_percent_of_the_mean_size": 27.3, "mean_absolute_difference_in_changes_between_members_as_percent_of_their_mean_size": 6.3}, "CCSD(T) against ωB97M-V": {"on_each_member's_sign": {"agree": 4, "disagree": 0}, "on_each_pair's_order": {"agree": 3, "disagree": 0, "too_close_to_tell": 3}, "mean_difference": -0.0025, "mean_absolute_difference_as_percent_of_the_mean_size": 7.7, "mean_absolute_difference_in_changes_between_members_as_percent_of_their_mean_size": 8.1}}}, {"quantity": "the threshold at 0 K of dissociative ionisation, in eV", "methods_and_checks": ["A threshold is the least energy that an electron has to bring for the parts at rest, with no barrier or resonance calculated, and a negative one means that the step gives out energy. Single points in PySCF, in a triple-zeta basis with diffuse functions (quadruple zeta for CCSD(T)), on ωB97X-D3(BJ) structures, with a shared spin–orbit shift and, unless the value is vertical, zero-point energy. A member may never have been made. Each ion has the lowest form that any start reached. Other isomers weren't searched for, and may lie lower. The check that follows covers only the members that are marked as within it. On 16 measured thresholds of dissociative ionisation (of halomethanes, three hydrides and three carbonyls), ωB97M-V is off by a mean of 0.25 eV (2.1%), which passes the limit of 3% that was set beforehand, as do its trends."], "members": [{"member": "e⁻ + GeBr → Ge⁺ + Br + 2 e⁻", "ωB97M-V": 11.08, "PBE0-D3(BJ)": 11.4, "r²SCAN-D4": 11.61, "B2GP-PLYP-D3(BJ)": 11.23, "CCSD(T)": 11.21}, {"member": "e⁻ + GeHBr → GeH⁺ + Br + 2 e⁻", "ωB97M-V": 11.05, "PBE0-D3(BJ)": 11.34, "r²SCAN-D4": 11.53, "B2GP-PLYP-D3(BJ)": 11.18, "CCSD(T)": 11.16}, {"member": "e⁻ + GeH2Br → GeH2⁺ (as loosely held pieces) + Br + 2 e⁻", "note": "GeH2⁺ has 2 stretched or broken Ge–H bonds (2.19 Å) and 1 new H–H contact at a bonding distance (0.77 Å). Without the long bonds, its pieces are Ge (Hirshfeld charge +0.82) and H2 (Hirshfeld charge +0.18). So this value isn't comparable with an intact ion's.", "ωB97M-V": 11.07, "PBE0-D3(BJ)": 11.41, "r²SCAN-D4": 11.64, "B2GP-PLYP-D3(BJ)": 11.23, "CCSD(T)": 11.27}, {"member": "e⁻ + GeH3Br → GeH3⁺ + Br + 2 e⁻", "ωB97M-V": 11.32, "PBE0-D3(BJ)": 11.51, "r²SCAN-D4": 11.63, "B2GP-PLYP-D3(BJ)": 11.4, "CCSD(T)": 11.44}], "agreement": {"margin": 0.05, "all methods": {"on_each_member's_sign": {"agree": 4, "disagree": 0}, "on_each_pair's_order": {"agree": 1, "disagree": 0, "too_close_to_tell": 5}}, "PBE0-D3(BJ) against ωB97M-V": {"on_each_member's_sign": {"agree": 4, "disagree": 0}, "on_each_pair's_order": {"agree": 3, "disagree": 0, "too_close_to_tell": 3}, "mean_difference": 0.285, "mean_absolute_difference_as_percent_of_the_mean_size": 2.6, "mean_absolute_difference_in_changes_between_members_as_percent_of_their_mean_size": 58.5}, "r²SCAN-D4 against ωB97M-V": {"on_each_member's_sign": {"agree": 4, "disagree": 0}, "on_each_pair's_order": {"agree": 1, "disagree": 0, "too_close_to_tell": 5}, "mean_difference": 0.472, "mean_absolute_difference_as_percent_of_the_mean_size": 4.2, "mean_absolute_difference_in_changes_between_members_as_percent_of_their_mean_size": 101.2}, "B2GP-PLYP-D3(BJ) against ωB97M-V": {"on_each_member's_sign": {"agree": 4, "disagree": 0}, "on_each_pair's_order": {"agree": 3, "disagree": 0, "too_close_to_tell": 3}, "mean_difference": 0.13, "mean_absolute_difference_as_percent_of_the_mean_size": 1.2, "mean_absolute_difference_in_changes_between_members_as_percent_of_their_mean_size": 31.7}, "CCSD(T) against ωB97M-V": {"on_each_member's_sign": {"agree": 4, "disagree": 0}, "on_each_pair's_order": {"agree": 3, "disagree": 0, "too_close_to_tell": 3}, "mean_difference": 0.14, "mean_absolute_difference_as_percent_of_the_mean_size": 1.3, "mean_absolute_difference_in_changes_between_members_as_percent_of_their_mean_size": 34.1}}}, {"quantity": "the threshold at 0 K of dissociative attachment, with the electron on what remains, in eV", "methods_and_checks": ["A threshold is the least energy that an electron has to bring for the parts at rest, with no barrier or resonance calculated, and a negative one means that the step gives out energy. Single points in PySCF, in a triple-zeta basis with diffuse functions (quadruple zeta for CCSD(T)), on ωB97X-D3(BJ) structures, with a shared spin–orbit shift and, unless the value is vertical, zero-point energy. A member may never have been made. Each ion has the lowest form that any start reached. Other isomers weren't searched for, and may lie lower. Thresholds of attachment aren't checked against measurements."], "members": [{"member": "e⁻ + GeBr → Ge⁻ + Br", "ωB97M-V": 2.27, "PBE0-D3(BJ)": 2.26, "r²SCAN-D4": 2.22, "B2GP-PLYP-D3(BJ)": 2.35, "CCSD(T)": 2.14}, {"member": "e⁻ + GeHBr → GeH⁻ + Br", "ωB97M-V": 2.31, "PBE0-D3(BJ)": 2.28, "r²SCAN-D4": 2.19, "B2GP-PLYP-D3(BJ)": 2.37, "CCSD(T)": 2.24}, {"member": "e⁻ + GeH2Br → GeH2⁻ + Br", "ωB97M-V": 1.32, "PBE0-D3(BJ)": 1.45, "r²SCAN-D4": 1.44, "B2GP-PLYP-D3(BJ)": 1.46, "CCSD(T)": 1.32}, {"member": "e⁻ + GeH3Br → GeH3⁻ + Br", "ωB97M-V": 1.79, "PBE0-D3(BJ)": 1.92, "r²SCAN-D4": 1.9, "B2GP-PLYP-D3(BJ)": 1.97, "CCSD(T)": 1.86}], "agreement": {"margin": 0.05, "all methods": {"on_each_member's_sign": {"agree": 4, "disagree": 0}, "on_each_pair's_order": {"agree": 5, "disagree": 0, "too_close_to_tell": 1}}, "PBE0-D3(BJ) against ωB97M-V": {"on_each_member's_sign": {"agree": 4, "disagree": 0}, "on_each_pair's_order": {"agree": 5, "disagree": 0, "too_close_to_tell": 1}, "mean_difference": 0.055, "mean_absolute_difference_as_percent_of_the_mean_size": 3.9, "mean_absolute_difference_in_changes_between_members_as_percent_of_their_mean_size": 18.0}, "r²SCAN-D4 against ωB97M-V": {"on_each_member's_sign": {"agree": 4, "disagree": 0}, "on_each_pair's_order": {"agree": 5, "disagree": 0, "too_close_to_tell": 1}, "mean_difference": 0.015, "mean_absolute_difference_as_percent_of_the_mean_size": 5.2, "mean_absolute_difference_in_changes_between_members_as_percent_of_their_mean_size": 25.5}, "B2GP-PLYP-D3(BJ) against ωB97M-V": {"on_each_member's_sign": {"agree": 4, "disagree": 0}, "on_each_pair's_order": {"agree": 5, "disagree": 0, "too_close_to_tell": 1}, "mean_difference": 0.115, "mean_absolute_difference_as_percent_of_the_mean_size": 6.0, "mean_absolute_difference_in_changes_between_members_as_percent_of_their_mean_size": 12.2}, "CCSD(T) against ωB97M-V": {"on_each_member's_sign": {"agree": 4, "disagree": 0}, "on_each_pair's_order": {"agree": 5, "disagree": 0, "too_close_to_tell": 1}, "mean_difference": -0.0325, "mean_absolute_difference_as_percent_of_the_mean_size": 3.5, "mean_absolute_difference_in_changes_between_members_as_percent_of_their_mean_size": 19.4}}}]}